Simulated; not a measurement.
{"formula": "MgTiNiRh", "space_group": "F-43m", "property": "optical response and colour of a metal", "method": {"name": "r²SCAN", "program": "dft", "known_error": "In our tests on 21 metals, its reflectance near 633 nm missed the measured one by 4 percentage points in the median, but by 19 to 28 in copper, TiN and AuAl₂, and in an earlier test by 38 in VN."}, "notes": ["The spectrum is that of independent particles, without local fields or spin–orbit coupling. The free electrons' damping isn't calculated, but taken as 0.1 eV. The transitions between bands are smeared by 0.1 eV, and their lifetimes, which would smooth peaks and dips, are left out.", "A reflectance is a flat surface's at normal incidence, and the colour is that of its mirror reflection in daylight. They and ε are means over polarisations. The film is free-standing and has that mean ε, and the sunlight is AM1.5G. The sphere is far smaller than the wavelength, and a value for a range is a mean over photon energy. The dip is the lowest clear local minimum from 390 to 750 nm, and its place is only rough.", "These are the figures of the magnetic order that is given, and can change much with that order. The plasma energy and colour can be far off if the moments are false.", "The lowest plasmon is taken as the first energy at which ε₁ rises through zero with an ε₂ under 2, or under 5 if that zero is sharp. The strongest peak of energy loss can lie far higher. Over 8 eV ε₁ often grazes zero, so the plasmon can be many eV wide, and another zero could have counted. Its energy hasn't been tested against measurement."], "caution": "The crystal's structure or ground state is in some doubt; see the notes after the results.", "structure": {"cell": {"a": 6.073}, "sites": [["Mg", "4a", 0, 0, 0], ["Ti", "4b", 0.5, 0.5, 0.5], ["Ni", "4c", 0.25, 0.25, 0.25], ["Rh", "4d", 0.75, 0.75, 0.75]], "relaxed_in": "r²SCAN", "starting_structure": "a calculated one from the Alexandria database"}, "values": {"unscreened_plasma_energy_of_free_electrons_eV": 4.39, "lowest_plasmon_eV": 9.96, "interband_onset_eV": null, "reflectance_percent": {"450 nm": 51, "550 nm": 49, "633 nm": 48, "650 nm": 48}, "permittivity_at_633_nm": {"ε1": 4.6, "ε2": 18}, "dip_in_reflectance": {"wavelength_nm": 510, "reflectance_percent": 47}, "interband_ε2": {"0.5 eV": 87, "0.75 eV": 35, "1 eV": 22, "1.25 eV": 21, "1.5 eV": 19, "2 eV": 17, "3 eV": 17, "5 eV": 7.8}, "colour_CIELAB": {"L*": 75, "a*": 1, "b*": -2, "C*": 2}, "sunlight_absorbed_by_an_opaque_piece_percent": 44, "daylight_through_a_10_nm_film_percent": 25, "absorption_of_a_small_sphere_in_water_um2_per_um3": {"400 to 700 nm": 12, "700 to 1350 nm": 6.8}, "mean_interband_ε2_from_800_to_2500_nm": 32}, "ground_state": {"method": "r²SCAN", "program": "dft", "energy_above_hull_meV_per_atom": 76, "magnetic_order": "ferromagnetic"}, "notes_on_the_results": {"notes": ["The mean ε₁ first rises through zero at 1.54 eV, but with an ε₂ of 18 that is too damped to count as a plasmon. The lowest zero that is sharp, or has little loss, is the plasmon at 9.96 eV.", "Up to 8 eV, the mean ε₂ of the transitions between bands has local peaks of 88 at 0.4 eV and 22 at 3.4 eV. It is already over 1 at 0.3 eV, the lowest energy that is looked at, so no onset is given. A clear window, in which it stays under 1 just above the plasmon, is looked for only where the plasmon lies under 5 eV.", "The absorption of a small sphere of it in water has no strong, clear peak between 0.5 and 5 eV, but rises to 68 μm² per μm³ by 5 eV. The sphere's plasmon needs ε₁ near −3.5 and a small ε₂.", "The remaining notes are on the crystal's structure and ground state.", "DFT often gives a metal weak moments that the real one lacks, so this one's may not be real."]}, "run_times": {"this_property": ["r²SCAN single point with independent-particle optics (4 atoms, 16×16×16 k-mesh, 64 bands, k·p interpolation between the k-points, spin-polarised): 90 s on 4 vCPUs (AMD EPYC)."]}}